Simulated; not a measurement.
{"series": "Core levels of the products of the adsorption of oxidants on Si(111), with one CH₃ on each top Si atom", "what_changes": "the oxidant", "about": "These values are gathered from the members' own records, and the series may have further members that aren't given here. A pair of members is compared in the methods that have both. The methods disagree on it if two put it in opposite orders, each by more than any stated margin, and it's otherwise too close to tell if one is within that margin. Signs are counted likewise. A percentage is null where the mean size is within the margin. Agreement between methods doesn't show that they're right.", "quantities": [{"quantity": "O 1s binding energy from the clean face's vacuum level, in eV", "methods_and_checks": ["Plane-wave PAW DFT in VASP 6.6.1, as the difference of total energies with and without a core hole, corrected on a surface for the hole's periodic images. Each functional takes the same structure, which r²SCAN+rVV10 in our DFT code relaxed, mostly from a learned potential's proposal. Each element's binding energies are tied to one measured line, so the functionals' agreement on their size shows little, and it's their changes between members that test them. The runs have a frozen core, and on our test molecules r²SCAN's 2p shifts of Al, Si, P and S were on average 6 to 7% larger than all-electron PySCF's, by up to 0.6 eV, and some metals' were off by as large a share or more. A small shift whose initial- and final-state parts nearly cancel can be off by a larger one. A member with unlike atoms of an element gives the sort that its note names. Unless the quantity names an element, that atom can be of another element from one member to the next, as the one that binds comes first. Outside metals each face has its own zero, its vacuum level, so a change of binding energy between faces includes that of their potentials, and spectra wouldn't show it as it stands. Members can differ in their site and coverage, and their own records have the known errors."], "members": [{"member": "H2O2", "note": "1s of O, bonded to 2 Si of the surface", "r²SCAN": 534.84, "HSE06": 534.76, "PBEsol": 534.9}, {"member": "N2O", "note": "1s of O in N2O, bonded to N, and to Si of the surface", "r²SCAN": 536.08, "HSE06": 536.07, "PBEsol": 536.15}, {"member": "CO2", "note": "1s of O in CO2, bonded to C, and to Si of the surface", "r²SCAN": 536.63, "HSE06": 536.59, "PBEsol": 536.63}], "agreement": {"margin": 0.1, "all methods": {"on_each_member's_sign": {"agree": 3, "disagree": 0}, "on_each_pair's_order": {"agree": 3, "disagree": 0}}, "HSE06 against r²SCAN": {"on_each_member's_sign": {"agree": 3, "disagree": 0}, "on_each_pair's_order": {"agree": 3, "disagree": 0}, "mean_difference": -0.0433, "mean_absolute_difference_as_percent_of_the_mean_size": 0.0, "mean_absolute_difference_in_changes_between_members_as_percent_of_their_mean_size": 3.9}, "PBEsol against r²SCAN": {"on_each_member's_sign": {"agree": 3, "disagree": 0}, "on_each_pair's_order": {"agree": 3, "disagree": 0}, "mean_difference": 0.0433, "mean_absolute_difference_as_percent_of_the_mean_size": 0.0, "mean_absolute_difference_in_changes_between_members_as_percent_of_their_mean_size": 3.9}}}, {"quantity": "shift of the named atom's line from the free molecule's, in eV", "methods_and_checks": ["Plane-wave PAW DFT in VASP 6.6.1, as the difference of total energies with and without a core hole, corrected on a surface for the hole's periodic images. Each functional takes the same structure, which r²SCAN+rVV10 in our DFT code relaxed, mostly from a learned potential's proposal. Each element's binding energies are tied to one measured line, so the functionals' agreement on their size shows little, and it's their changes between members that test them. The runs have a frozen core, and on our test molecules r²SCAN's 2p shifts of Al, Si, P and S were on average 6 to 7% larger than all-electron PySCF's, by up to 0.6 eV, and some metals' were off by as large a share or more. A small shift whose initial- and final-state parts nearly cancel can be off by a larger one. A member with unlike atoms of an element gives the sort that its note names. Unless the quantity names an element, that atom can be of another element from one member to the next, as the one that binds comes first. Outside metals each face has its own zero, its vacuum level, so a change of binding energy between faces includes that of their potentials, and spectra wouldn't show it as it stands. Members can differ in their site and coverage, and their own records have the known errors."], "members": [{"member": "H2O2", "note": "1s of O, bonded to 2 Si of the surface; counted from free H2O2's O bonded to H and O", "r²SCAN": -6.04, "HSE06": -6.14, "PBEsol": -6.07}, {"member": "N2O", "note": "1s of O in N2O, bonded to N, and to Si of the surface; counted from free N2O's O bonded to N", "r²SCAN": -5.72, "HSE06": -5.61, "PBEsol": -5.67}, {"member": "CO2", "note": "1s of O in CO2, bonded to C, and to Si of the surface; counted from free CO2's O bonded to C", "r²SCAN": -4.81, "HSE06": -4.83, "PBEsol": -4.8}], "agreement": {"margin": 0.1, "all methods": {"on_each_member's_sign": {"agree": 3, "disagree": 0}, "on_each_pair's_order": {"agree": 3, "disagree": 0}}, "HSE06 against r²SCAN": {"on_each_member's_sign": {"agree": 3, "disagree": 0}, "on_each_pair's_order": {"agree": 3, "disagree": 0}, "mean_difference": -0.00333, "mean_absolute_difference_as_percent_of_the_mean_size": 1.4, "mean_absolute_difference_in_changes_between_members_as_percent_of_their_mean_size": 17.1}, "PBEsol against r²SCAN": {"on_each_member's_sign": {"agree": 3, "disagree": 0}, "on_each_pair's_order": {"agree": 3, "disagree": 0}, "mean_difference": 0.01, "mean_absolute_difference_as_percent_of_the_mean_size": 0.5, "mean_absolute_difference_in_changes_between_members_as_percent_of_their_mean_size": 6.5}}}, {"quantity": "shift from the substrate's own line, of a surface atom that the species has changed, in eV", "methods_and_checks": ["Plane-wave PAW DFT in VASP 6.6.1, as the difference of total energies with and without a core hole, corrected on a surface for the hole's periodic images. Each functional takes the same structure, which r²SCAN+rVV10 in our DFT code relaxed, mostly from a learned potential's proposal. Each element's binding energies are tied to one measured line, so the functionals' agreement on their size shows little, and it's their changes between members that test them. The runs have a frozen core, and on our test molecules r²SCAN's 2p shifts of Al, Si, P and S were on average 6 to 7% larger than all-electron PySCF's, by up to 0.6 eV, and some metals' were off by as large a share or more. A small shift whose initial- and final-state parts nearly cancel can be off by a larger one. A member with unlike atoms of an element gives the sort that its note names. Unless the quantity names an element, that atom can be of another element from one member to the next, as the one that binds comes first. Outside metals each face has its own zero, its vacuum level, so a change of binding energy between faces includes that of their potentials, and spectra wouldn't show it as it stands. Members can differ in their site and coverage, and their own records have the known errors."], "members": [{"member": "H2O2", "note": "2p3/2 of surface Si bonded to C and 2 Si, and to O of the species", "r²SCAN": 0.88, "HSE06": 0.82, "PBEsol": 0.75}, {"member": "N2O", "note": "2p3/2 of surface Si bonded to 3 Si, and to O of the species", "r²SCAN": 0.9, "HSE06": 0.91, "PBEsol": 0.8}, {"member": "CO2", "note": "2p3/2 of surface Si bonded to 3 Si, and to O of the species", "r²SCAN": 1.08, "HSE06": 1.09, "PBEsol": 0.97}], "agreement": {"margin": 0.1, "all methods": {"on_each_member's_sign": {"agree": 3, "disagree": 0}, "on_each_pair's_order": {"agree": 2, "disagree": 0, "too_close_to_tell": 1}}, "HSE06 against r²SCAN": {"on_each_member's_sign": {"agree": 3, "disagree": 0}, "on_each_pair's_order": {"agree": 2, "disagree": 0, "too_close_to_tell": 1}, "mean_difference": -0.0133, "mean_absolute_difference_as_percent_of_the_mean_size": 2.8, "mean_absolute_difference_in_changes_between_members_as_percent_of_their_mean_size": 35.0}, "PBEsol against r²SCAN": {"on_each_member's_sign": {"agree": 3, "disagree": 0}, "on_each_pair's_order": {"agree": 2, "disagree": 0, "too_close_to_tell": 1}, "mean_difference": -0.113, "mean_absolute_difference_as_percent_of_the_mean_size": 11.9, "mean_absolute_difference_in_changes_between_members_as_percent_of_their_mean_size": 15.0}}}]}